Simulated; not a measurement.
{"material": "MnCoSi on 4H-SiC(000-1)", "family": "contacts to silicon carbide", "design": {"semiconductor": "4H-SiC", "face": "(000-1)", "contact": "MnCoSi"}, "method": "Our DFT code. The contact is strained by up to 7% to fit the semiconductor's face, in up to eight orientations. For each, the learned potential PET-MAD searches where the two crystals end and how their outer atoms lie. Cells are ranked by its interface energy plus its energy for straining 1 nm of the contact. The lowest four, of those within 0.4 J/m² of the lowest, are relaxed in r²SCAN with PAW at 480 eV. Each alternates semiconductor and contact, with no vacuum and two interfaces, which are searched separately. Unless the face is polar, its barrier is the mean of the two. The electrostatic potential in the semiconductor's middle places the bulk's HSE06 band edges against r²SCAN's Fermi level, and the result is the mean over the cells. A cell's k-mesh is shifted to leave out the zone's centre and its other high-symmetry points, so that r²SCAN's narrow gap holds the Fermi level back less. VASP supplied the edges' small steps from the k-mesh to the true extrema, and the valence edge's rise by spin–orbit coupling.", "check_against_measurements": {"summary": "This method failed its comparison with measurements on such contacts. Against 8 published barriers of cleanly laid or reacted contacts on bare 6H-SiC, it was 0.39 eV off (root mean square), and 0.18 eV too high on average. Seven more, on oxygen-covered 3C-SiC, were 0.71 eV too low. Over all 15, the difference between two contacts was 0.51 eV off, which is worse than the 0.41 eV of predicting none, and had the right sign in only 12 of 23 pairs that differ by 0.2 eV or more. Most compounds, and interface energies, are unchecked. The calculated gaps are 0.11 to 0.14 eV under the measured ones in Hara's thesis (Kyoto University). So these values are this method's, and aren't known to be a real contact's.", "properties": {}}, "no_result": "1 of its 1 cells gave no result, as their electrons didn't reach self-consistency, their distances or energies were impossible, or their runs were lost.", "run_times": ["structure search with the learned potential PET-MAD (236 atoms): 1,067 s on 16 vCPUs (AMD EPYC).", "r²SCAN relaxation in our DFT code (236 atoms): 5,926 s on 16 vCPUs (AMD EPYC).", "a step, with no result: 19,995 s on 60 vCPUs (Intel Xeon)."]}